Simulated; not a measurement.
{"formula": "Eu2GeO4(CO3)", "space_group": "P-1", "property": "electric field gradients and quadrupole couplings", "method": {"name": "r²SCAN", "program": "dft", "known_error": "In our tests on 74 crystals, none a known magnet or with a U, 83 quadrupole couplings lay typically 10% from the measured ones, but small ones can be far off, and in four salts with nearly degenerate d orbitals Fe's Mössbauer splittings were mostly 1.6 to 3 times too large."}, "notes": ["The gradients are for atoms at rest. Vzz is the tensor's principal value of largest size. A coupling is the size of eQVzz/h, for the isotope's tabulated quadrupole moment Q (Stone, IAEA, INDC(NDS)-0833, 2021). A site's number counts its element's sites in the structure's order.", "Spin–orbit coupling is left out, which can move the gradients at and beside Eu. In our tests it moved some heavy elements' by next to nothing, and Bi's in Bi₂Se₃ by over half.", "The gradients are those of the magnetic state, whose order, uneven filling of the orbitals or slight distortion can give a site a gradient or an asymmetry that the structure's symmetry forbids. Where it makes a site's atoms differ, the largest is given. An NQR line leaves out the hyperfine field of that order, which would split it.", "The remaining notes are on the crystal's structure and ground state.", "r²SCAN puts Eu's filled 4f levels too high, which narrows the gap of a compound of divalent Eu or closes it, and its volume can be 5% too small. It also binds trivalent Eu too weakly, by about 0.6 eV for each Eu atom beyond its usual error, in our test against measurement.", "Beside the open 4f shell of trivalent Ce, Eu or Yb, the gap in r²SCAN usually opens at the 4f levels, and was 4 to 8 times too narrow in our tests on five oxides.", "r²SCAN can choose the wrong magnetic order, or give one to a crystal that really has none."], "caution": "Some of these results are doubtful; see the notes after them.", "structure": {"cell": {"a": 6.675, "b": 6.78, "c": 6.877, "alpha": 97.43, "beta": 115.93, "gamma": 92.08}, "sites": [["Eu", "2i", 0.2431, 0.3277, 0.3163], ["Eu", "2i", 0.2522, 0.0873, 0.7996], ["Ge", "2i", 0.2379, 0.8401, 0.2577], ["C", "2i", 0.3027, 0.5918, 0.7709], ["O", "2i", 0.0317, 0.2514, 0.9431], ["O", "2i", 0.1602, 0.7185, 0.7571], ["O", "2i", 0.1628, 0.0251, 0.4168], ["O", "2i", 0.2302, 0.4102, 0.67], ["O", "2i", 0.3778, 0.6612, 0.4092], ["O", "2i", 0.3913, 0.9828, 0.1639], ["O", "2i", 0.4878, 0.3538, 0.1215]], "relaxed_in": "r²SCAN", "starting_structure": "a guess, made by putting other elements into another crystal's structure, and relaxing or resizing it with learned potentials"}, "values": {"sites": {"Eu1": {"Vzz_1e21_V_per_m2": null}, "Eu2": {"Vzz_1e21_V_per_m2": null}, "Ge": {"Vzz_1e21_V_per_m2": 5.83, "asymmetry": 0.4, "isotope": "73Ge", "quadrupole_coupling_size_MHz": 27.6, "highest_NQR_line_MHz": 4.55}, "C": {"Vzz_1e21_V_per_m2": 3.02, "asymmetry": 0.11}, "O1": {"Vzz_1e21_V_per_m2": 7.85, "asymmetry": 0.23, "Vzz_axis": "towards a neighbouring Ge", "isotope": "17O", "quadrupole_coupling_size_MHz": 4.86, "highest_NQR_line_MHz": 1.44}, "O2": {"Vzz_1e21_V_per_m2": 11.6, "asymmetry": 0.74, "Vzz_axis": "towards a neighbouring C", "isotope": "17O", "quadrupole_coupling_size_MHz": 7.2, "highest_NQR_line_MHz": 1.99}, "O3": {"Vzz_1e21_V_per_m2": 6.33, "asymmetry": 0.07, "Vzz_axis": "towards a neighbouring Ge", "isotope": "17O", "quadrupole_coupling_size_MHz": 3.92, "highest_NQR_line_MHz": 1.17}, "O4": {"Vzz_1e21_V_per_m2": 12.4, "asymmetry": 0.92, "Vzz_axis": "towards a neighbouring C", "isotope": "17O", "quadrupole_coupling_size_MHz": 7.7, "highest_NQR_line_MHz": 2.06}, "O5": {"Vzz_1e21_V_per_m2": 9.07, "asymmetry": 0.28, "Vzz_axis": "towards a neighbouring Ge", "isotope": "17O", "quadrupole_coupling_size_MHz": 5.61, "highest_NQR_line_MHz": 1.66}, "O6": {"Vzz_1e21_V_per_m2": 8.25, "asymmetry": 0.23, "Vzz_axis": "towards a neighbouring Ge", "isotope": "17O", "quadrupole_coupling_size_MHz": 5.11, "highest_NQR_line_MHz": 1.52}, "O7": {"Vzz_1e21_V_per_m2": 12.0, "asymmetry": 0.94, "Vzz_axis": "towards a neighbouring C", "isotope": "17O", "quadrupole_coupling_size_MHz": 7.41, "highest_NQR_line_MHz": 1.98}}}, "ground_state": {"method": "r²SCAN", "program": "dft", "energy_above_hull_meV_per_atom": 0, "magnetic_order": "ferromagnetic"}, "notes_on_the_results": {"notes": ["In 10²¹ V/m², Vzz comes out as +18.2 (asymmetry 0.65) at Eu1 and −8.31 (asymmetry 0.87) at Eu2. That isn't given as a value, since the f shell isn't half full, and this calculation can't be relied on for which of its orbitals are filled.", "By Löwdin's projections, O2's p orbital along the axis of Vzz holds 1.42 electrons, and the two across it 1.70 each on average; O4's p orbital along the axis of Vzz holds 1.41 electrons, and the two across it 1.71 each on average; O7's p orbital along the axis of Vzz holds 1.42 electrons, and the two across it 1.71 each on average. These counts move charge from anions to cations, so they compare only between sites with like neighbours, and to about 0.03 electron. In our tests such counts followed large changes of a gradient, but not always those of about 10%.", "Where the asymmetry is near 1, Vzz's sign and axis say little.", "The remaining notes are on the crystal's structure and ground state.", "Its Eu has a moment of about 6 μB, which marks it as trivalent, or nearly so. The real trivalent ion has no moment in its ground state, since its orbital moment, which is left out here, cancels its spin. r²SCAN also puts its one empty majority-spin 4f level at or just above the Fermi level, which closes any real gap or makes it far too narrow."]}, "run_times": {"this_property": ["r²SCAN single point with electric field gradients (22 atoms, 168 k-points, spin-polarised): 5.9 min on 32 vCPUs (Intel Xeon).", "r²SCAN single point (22 atoms, 168 k-points, spin-polarised): 6.3 min on 32 vCPUs (Intel Xeon).", "Together these used 6.5 vCPU-hours."]}}